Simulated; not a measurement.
{"formula": "Cu3Zn4Ga", "space_group": "Pmma", "property": "orbital make-up of the electronic states", "method": {"name": "r²SCAN, with Löwdin's projections of the states", "program": "our DFT code", "known_error": "In our tests on 61 crystals, our DFT code and VASP agreed within 0.05 eV on a centre and 1 point on a share nine times in ten, but another choice of orbitals often changes a share by 10 to 60% of itself, and typically moves a centre by 0.1 eV, or by 0.3 for an early metal's d and 0.7 for a metal's p."}, "notes": ["Our DFT code projects the states on free atoms' orbitals, made orthogonal by Löwdin's method, and our own script averages over energy, so counts and shares are approximate.", "A shell's centre is the mean energy of the middle 80% of its filled states, over all its element's atoms, and its marks are the means around their 10% and 90% points. Its count includes its share of the bonds, so a formally empty shell has one too.", "In our tests against measurement (in arXiv:1505.05245 and arXiv:2007.11150), r²SCAN put the d states of Zn and Cd 1.6 to 3.2 eV too high.", "Energies are from the Fermi level, and states are counted down to −12 eV, or −17 for Zn 3d, Ga 4s and Ga 4p. A shell may have gaps between its marks, so its centre is a mean and needn't be a level. Weight in a distant band can pull a mark far out, and the centre too.", "Densities of states are of both spins, and are converged to about 5%, except beside narrow peaks and in dips. Those at the Fermi level are averaged over about 0.1 eV, so beside a steep edge they take in its tail."], "caution": "Some of these results are doubtful; see the notes after them.", "structure": {"cell": {"a": 8.487, "b": 5.363, "c": 4.579}, "sites": [["Cu", "2a", 0, 0, 0], ["Cu", "2e", 0.25, 0, 0.339], ["Cu", "2f", 0.25, 0.5, 0.3315], ["Zn", "4h", 0, 0.2426, 0.5], ["Zn", "4k", 0.25, 0.2413, 0.8378], ["Ga", "2b", 0, 0.5, 0]], "relaxed_in": "r²SCAN", "starting_structure": "a calculated one from the Alexandria database"}, "values": {"filled_shells": {"Cu 3d": {"electrons_per_atom": 9.8, "centre_eV": -3.51, "lower_mark_eV": -4.6, "upper_mark_eV": -2.6}, "Zn 3d": {"electrons_per_atom": 10.0, "centre_eV": -8.0, "lower_mark_eV": -8.5, "upper_mark_eV": -7.4}, "Ga 4s": {"electrons_per_atom": 1.5, "centre_eV": -7.32, "lower_mark_eV": -10.6, "upper_mark_eV": -1.9}, "Ga 4p": {"electrons_per_atom": 3.4, "centre_eV": -4.32, "lower_mark_eV": -8.5, "upper_mark_eV": -0.9}}, "states_at_the_fermi_level_per_eV_per_atom": 0.22, "mean_states_per_eV_per_atom_in_ranges_from_the_fermi_level": {"−1.5 to 0 eV": 0.27, "−0.3 to 0 eV": 0.24, "0 to 0.3 eV": 0.21, "0 to 1.5 eV": 0.23}, "shares_at_the_fermi_level_percent": {"Ga 4p": 19, "Cu 3d": 12, "Ga 4s": 3, "Zn 3d": 2, "the rest": 65}, "states_at_the_fermi_level_per_eV_per_atom_of_its_element": {"Cu 3d": 0.069, "Zn 3d": 0.007, "Ga 4s": 0.05, "Ga 4p": 0.33}}, "ground_state": {"method": "r²SCAN", "program": "our DFT code", "energy_above_hull_meV_per_atom": 64, "magnetic_order": "none"}, "notes_on_the_results": {"notes": ["Within 1.5 eV of the Fermi level the density of states, per eV and atom and averaged over about 0.1 eV, is highest (0.33) at the lower end of that range. Within 1.5 eV of the Fermi level it is lowest (0.19) at +0.35 eV.", "The rest of the states lies in shells that aren't named, such as most elements' outer s, or in no orbital, as between the atoms. At the Fermi level it is so large that the named shells are a poor description. Most metals' empty p shells aren't projected on, so their neighbours' counts and shares take in part of that weight."]}, "run_times": {"this_property": ["Our DFT code, r²SCAN single point with density of states (16 atoms, 280 k-points, 1,344-point k-mesh for the density of states): 91 s on 16 vCPUs (Intel Xeon)."]}}